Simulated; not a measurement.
{"formula": "BaGeTeO6", "space_group": "P-31c", "property": "lattice thermal conductivity", "of": {"temperature_K": 600}, "method": {"name": "the phonons' Boltzmann equation with three-phonon, four-phonon and isotope scattering, and wave-like tunnelling between branches, on forces from r²SCAN", "program": "The DFT code, phono3py 4.13 and FourPhonon 1.3, with our own scripts for the force constants", "known_error": "In our test of r²SCAN near 300 K on 44 crystals that are bonded in three dimensions, it lay typically 13% above single crystals' measured values and 50% above polycrystals', and one in ten was off by a factor of 2."}, "notes": ["The crystal is taken as perfectly ordered, and any mixing of its elements on one kind of site, as in a solid solution, would usually lower the conductivity, and greatly if their masses differ widely.", "The conductivity is a mean over directions, for the perfect lattice as it is at 0 K, whether or not that survives to this temperature.", "The force constants were fitted to the forces in 78 randomly displaced supercells, with Born charges found by perturbation theory with r²SCAN.", "The strongest bonds set the cubic forces' share, which says little of a loosely held atom.", "The carriers' medians are weighted by the heat that each mode carries, and that of the free path needn't be the product of the other two. These medians follow whichever modes still carry the heat, so more scattering can raise them.", "The carriers' speed along a direction is only its part that way, and the figures that name no direction are of the mean.", "Branches are counted from the lowest at each wavevector.", "The phonons' mesh has 405 wavevectors, and a listed mode's share of the heat is that of all its equivalent wavevectors together. The modes nearest Γ also stand for the longer waves that the mesh misses, so their shares, and those of the lowest frequencies, depend on the mesh.", "Tunnelling between branches is in the conductivity, and is left out of the shares of the heat and of the medians.", "Wavevectors q are in the reciprocal axes of the conventional cell.", "The values leave out spin–orbit coupling.", "The remaining notes are on the crystal's structure and ground state.", "The gap in r²SCAN is typically 20 to 30% too narrow, by our tests."], "caution": "Some of these results are doubtful; see the notes after them.", "values": {"conductivity_W_per_m_K": 4.0, "conductivity_by_axis_W_per_m_K": {"a": 4.9, "b": 4.9, "c": 2.3}, "isotopically_pure_conductivity_W_per_m_K": 4.1, "conductivity_in_100_nm_grains_W_per_m_K": 3.3, "conductivity_by_axis_within_one_100_nm_grain_W_per_m_K": {"a": 4.2, "b": 4.2, "c": 1.7}, "frequency_below_which_heat_is_carried_in_100_nm_grains_cm-1": {"50%": 84, "90%": 302}, "percent_of_heat_by_the_lowest_three_branches_in_100_nm_grains": 34, "lattice_thermal_diffusivity_mm2_per_s": 1.6, "isochoric_heat_capacity_MJ_per_m3_K": 2.58, "heat_carriers": {"median_free_path_nm": 11, "median_speed_km_per_s": 2.7, "median_lifetime_ps": 5.1, "percent_of_heat_capacity_that_carries_half_the_heat": 2.7}, "heat_carriers_along_the_best_direction": {"median_speed_km_per_s": 2.1, "median_lifetime_ps": 4.5, "percent_of_heat_capacity_that_carries_half_the_heat": 1.8}, "heat_carriers_along_the_worst_direction": {"median_speed_km_per_s": 2.1, "median_lifetime_ps": 7.2, "percent_of_heat_capacity_that_carries_half_the_heat": 0.41}, "frequency_below_which_heat_is_carried_cm-1": {"50%": 72, "90%": 294}, "percent_of_heat_by_frequency_cm-1": {"0 to 50": 21, "50 to 100": 43, "100 to 150": 10, "150 to 200": 10, "200 to 250": 2, "250 to 300": 6, "300 to 350": 4, "over 350": 5}, "percent_of_heat_by_branch": {"1": 12, "2": 13, "3": 16, "4": 10, "5": 9, "6": 5, "7 to 54": 36}, "modes_that_carry_the_most_heat": [{"branch": 3, "at": "q = (1/9, 0, 0)", "equivalent_wavevectors": 6, "frequency_cm-1": 53, "speed_km_per_s": 5.9, "lifetime_ps": 17, "percent_of_heat": 7.5}, {"branch": 4, "at": "q = (1/9, 0, 1/5)", "equivalent_wavevectors": 12, "frequency_cm-1": 57, "speed_km_per_s": 5.5, "lifetime_ps": 10, "percent_of_heat": 6.3}, {"branch": 3, "at": "q = (0, 0, 1/5)", "equivalent_wavevectors": 2, "frequency_cm-1": 27, "speed_km_per_s": 4.7, "lifetime_ps": 52, "percent_of_heat": 3.3}, {"branch": 2, "at": "q = (1/9, 0, 1/5)", "equivalent_wavevectors": 12, "frequency_cm-1": 32, "speed_km_per_s": 3.4, "lifetime_ps": 12, "percent_of_heat": 3.0}, {"branch": 1, "at": "q = (1/9, 0, 1/5)", "equivalent_wavevectors": 12, "frequency_cm-1": 29, "speed_km_per_s": 3.1, "lifetime_ps": 15, "percent_of_heat": 2.9}, {"branch": 5, "at": "q = (1/9, 0, 2/5)", "equivalent_wavevectors": 12, "frequency_cm-1": 68, "speed_km_per_s": 4.4, "lifetime_ps": 5.1, "percent_of_heat": 1.5}, {"branch": 2, "at": "q = (1/9, 0, 2/5)", "equivalent_wavevectors": 12, "frequency_cm-1": 45, "speed_km_per_s": 2.8, "lifetime_ps": 12, "percent_of_heat": 1.4}, {"branch": 2, "at": "q = (1/9, 0, 0)", "equivalent_wavevectors": 6, "frequency_cm-1": 31, "speed_km_per_s": 3.6, "lifetime_ps": 8.6, "percent_of_heat": 1.4}], "heat_capacity_weighted_anharmonic_linewidth_percent_of_frequency": 2.5, "cubic_forces_at_classical_thermal_displacements_percent_of_harmonic": 17, "four_phonon_percent_of_heat_carrying_phonons_scattering": 9, "tunnelling_percent_of_conductivity": 9}, "structure": {"cell": {"a": 5.11, "c": 11.698}, "sites": [["Ba", "2b", 0, 0, 0], ["Ge", "2c", "1/3", "2/3", 0.25], ["Te", "2d", "2/3", "1/3", 0.25], ["O", "12i", 0.0039, 0.3886, 0.1572]], "relaxed_in": "r²SCAN", "starting_structure": "a calculated one from the Alexandria database"}, "ground_state": {"method": "r²SCAN", "program": "dft", "energy_above_hull_meV_per_atom": 0, "magnetic_order": "none"}, "notes_on_the_results": {"notes": ["The conductivity would be 9% higher without four-phonon scattering, and unchanged in the relaxation-time approximation.", "Our own correction for the longest sound waves, which phono3py's mesh samples poorly, gives 9% of the conductivity.", "The grains' walls are taken to scatter every phonon. The conductivity in grains includes 0.38 W/(m K) of tunnelling, which was calculated again with the walls' scattering added to the modes' widths. The values by axis within one grain include tunnelling.", "Tunnelling isn't calculated again for the mean values without four-phonon scattering and with one isotope of each element, but is held at 0.38 W/(m K).", "By the fitted force constants, the lowest optical mode at Γ is 58 cm⁻¹, moving the atoms mostly perpendicular to c, with 43% of its kinetic energy on Te, 33% on O and 24% on Ge; and the lowest mode of the waves that double the cell, at A, is 36 cm⁻¹, moving the atoms mostly perpendicular to c, with 31% of its kinetic energy on Te, 29% on Ba, 23% on O and 17% on Ge. Under 40 cm⁻¹ the fit can be off by tens of cm⁻¹, and can hide a weak instability. A mode can be low because its atoms are heavy, so these shares needn't show which atom is held most loosely.", "A separate calculation of its harmonic spectrum, by frozen waves, found no imaginary mode at its own wavevectors."]}, "run_times": {"this_property": ["Drawing of randomly displaced supercells: 1 s on 4 vCPUs (AMD EPYC).", "r²SCAN single point, 50 runs: from 13 s (54 atoms, 3 k-points) to 36 s (90 atoms, 2 k-points) on 4 vCPUs, summing to 19 min.", "r²SCAN single point, 32 runs: from 7 s (72 atoms, 4 k-points) to 21 s (90 atoms, 2×2×2 k-mesh) on 16 vCPUs (AMD EPYC), summing to 5.7 min.", "r²SCAN DFPT permittivity and Born charges with their ground state (18 atoms, 48 k-points, further k-points of its own for the field's response): 23 s on 16 vCPUs (AMD EPYC).", "phono3py and FourPhonon, phonon Boltzmann transport with three-phonon scattering and randomly sampled four-phonon processes, after a fit of force constants to given forces (18 atoms, 405 three-phonon q-points): 4.0 min on 16 vCPUs (AMD EPYC).", "Together these used 3.9 vCPU-hours."]}}